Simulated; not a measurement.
{"reaction": "GaCl2(NSi2H6) → GaCl2 + NSi2H6", "what": "Loss of NSi2H6 from dichloro(disilylamido)gallium as a radical, in the gas", "ligands": {"NSi2H6": "disilylamido"}, "about": "Each species is calculated as one uncharged molecule in vacuum, in its lowest form found, whatever its form in a real solid, liquid or vapour. Molecules are chosen to fill series, and some have never been made.", "series": ["Loss of NSi2H6 from MCl2(NSi2H6) as a radical, in the gas", "Loss of X from GaCl2X as a radical, in the gas"], "method": {"program": "The DFT code, in Gaussian basis sets, with all electrons and scalar relativity (X2C).", "structures": "Shapes, conformers and spins were searched with the learned potential OrbMol-v2. The lowest few of each spin were then relaxed in PBE0-D3(BJ), which also gave the harmonic vibrations. That used x2c-TZVPPall on C and H, and the energies' basis on other atoms.", "energies": "Single points on those structures, each with a search for lower electronic states, in x2c-TZVPPall (quadruple zeta from K on) with added diffuse functions, and with no counterpoise correction. Open shells are unrestricted, and so is a singlet where that lowers it. Each species has the spin that is lowest in ωB97M-V, which is the main method. ωB97M(2) is a double hybrid.", "CCSD(T)": "On restricted Hartree–Fock orbitals, in x2c-TZVPPall, plus MP2's change on going to x2c-QZVPPall with added diffuse functions. Hf to Hg instead have cc-pwCVTZ-PP and cc-pwCVQZ-PP, with core potentials. The valence is correlated, with any shells just under it, and the rest is frozen. It isn't extrapolated to a complete basis.", "thermal_terms": "An ideal gas at 1 bar, of rigid rotors with PBE0-D3(BJ)'s unscaled harmonic vibrations. The entropy of modes under about 100 cm⁻¹ is damped by Grimme's formula. Only one conformer counts, so entropies and free energies of floppy molecules are rough. All the methods share these terms, and the spin–orbit shift.", "charges_and_bond_orders": "Intrinsic charges and spin populations come from the DFT code's own form of intrinsic atomic orbitals, and bond orders are Wiberg–Mayer indices in similar orbitals.", "spin_orbit_coupling": "Only degenerate radicals' first-order lowering is counted, from their PBE0 orbitals, or for a free atom from the DFT code's built-in PBE atom."}, "check_against_measurements": "This reaction counts as unchecked, as the check had too few cases like it. On 36 measured main-group bond enthalpies (nearly all to H, halogens or alkyls, and none of them to Ga or In), ωB97M-V is off by a mean of 10 kJ/mol (3.1%), and passes the marks that were set beforehand.", "check_of_the_search": "Of 139 random reactions that were searched again, with 2.5 times the effort and other random starts, 0 of 263 species and 2 of 32 saddles came out over 4 kJ/mol lower. The largest fall in a barrier was 41 kJ/mol (13%). The reaction enthalpies moved by a mean of 0.1 kJ/mol (0.04%). That leaves out 1 whose repeat hadn't ended.", "products_less_reactants": {"enthalpy_at_298_K_kJ_per_mol": {"ωB97M-V": 379.6, "PBE0-D3(BJ)": 366.8, "r²SCAN-D4": 354.0, "ωB97M(2)": 394.4, "CCSD(T)": 398.3}, "agreement": "The 5 values agree on its sign. They span 44 kJ/mol, or 12% of ωB97M-V's.", "its_parts_kJ_per_mol": {"ωB97M-V electronic energy": 390.0, "spin–orbit shift": 0.0, "PBE0-D3(BJ) zero-point energy": -12.0, "heating to 298 K": 1.7}, "PBE0-D3(BJ)_entropy_at_298_K_J_per_mol_K": 197, "ωB97M-V_Gibbs_energy_at_1_bar_kJ_per_mol": {"298 K": 321, "500 K": 280, "700 K": 241}, "D3(BJ)_dispersion's_part_of_PBE0's_value_kJ_per_mol": 14.8}, "the_broken_bond_in_PBE0-D3(BJ)": {"ligand": "NSi2H6", "distances_Å": {"Ga–N": 1.809}, "bond_order": 0.92, "relaxed_force_constant_N_per_m": 360, "ligand's_intrinsic_charge_e": -0.3, "ligand's_Bader_charge_e": -0.51, "electronic_energy_to_part_the_unrelaxed_fragments_kJ_per_mol": 388, "their_relaxation_afterwards_kJ_per_mol": {"the rest": -2, "the ligand": -10}}, "ceilings_on_the_rate": {"method": "A rough ceiling, as no path was searched: the equilibrium constant, times the rate at which the two products would rejoin if every collision of hard spheres 5 Å across did so, and at most kT/h. A barrier to rejoining, a change of spin or the need to line up makes the real rate lower, perhaps by powers of ten. It's the forward rate alone, in the high-pressure limit, so a small molecule at a reactor's pressure can be far slower, and a surface far faster. The rates aren't checked against measurements, and an error of 10 kJ/mol changes one 8-fold at 300 °C. The methods share their entropies, whose error can be tenfold too, and isn't in the spread.", "200 °C": {"log10_of_the_rate_per_s": {"ωB97M-V": -21.8, "PBE0-D3(BJ)": -20.4, "r²SCAN-D4": -19.0, "ωB97M(2)": -23.4, "CCSD(T)": -23.9}, "spread_across_methods_in_powers_of_ten": 4.9, "in_ωB97M-V": {"set_by": "the products' parting", "ΔH_kJ_per_mol": 378, "log10_of_the_prefactor_of_exp(−ΔH/RT)_per_s": 19.9}}, "300 °C": {"log10_of_the_rate_per_s": {"ωB97M-V": -14.5, "PBE0-D3(BJ)": -13.4, "r²SCAN-D4": -12.2, "ωB97M(2)": -15.9, "CCSD(T)": -16.2}, "spread_across_methods_in_powers_of_ten": 4.0, "in_ωB97M-V": {"set_by": "the products' parting", "ΔH_kJ_per_mol": 377, "log10_of_the_prefactor_of_exp(−ΔH/RT)_per_s": 19.8}}, "400 °C": {"log10_of_the_rate_per_s": {"ωB97M-V": -9.4, "PBE0-D3(BJ)": -8.4, "r²SCAN-D4": -7.4, "ωB97M(2)": -10.6, "CCSD(T)": -10.9}, "spread_across_methods_in_powers_of_ten": 3.4, "in_ωB97M-V": {"set_by": "the products' parting", "ΔH_kJ_per_mol": 376, "log10_of_the_prefactor_of_exp(−ΔH/RT)_per_s": 19.7}}}, "species": [{"species": "GaCl2(NSi2H6)", "name": "dichloro(disilylamido)gallium", "formula": "H6Cl2GaNSi2", "spin": "singlet", "starts_relaxed": {"by the learned potential": 24, "by DFT, until clearly higher": 3}, "in_PBE0-D3(BJ)": {"bonds_to_the_centre": [{"ligand": "Cl", "count": 2, "distances_Å": {"Ga–Cl": 2.117}, "bond_order": 0.97, "relaxed_force_constant_N_per_m": 253, "ligand's_intrinsic_charge_e": -0.3}, {"ligand": "NSi2H6", "count": 1, "distances_Å": {"Ga–N": 1.809}, "bond_order": 0.92, "relaxed_force_constant_N_per_m": 360, "ligand's_intrinsic_charge_e": -0.3}], "angles_degrees": {"Cl–Ga–Cl": [118], "Cl–Ga–N": [118, 124]}, "centre's_charge_e": {"intrinsic": 0.89, "Bader": 1.64}, "dipole_moment_D": 1.34, "highest_filled_level_eV": -8.14, "orbital_gap_eV": 6.51, "zero_point_energy_kJ_per_mol": 156.0, "entropy_at_298_K_J_per_mol_K": 430, "strongest_harmonic_infrared_bands_[cm⁻¹,km/mol]": [[926, 642], [948, 236], [961, 304], [2214, 105], [2224, 377]], "atoms_Å": "Ga 0.000 0.000 0.000; Cl -0.664 -0.880 -1.808; Cl 0.015 -1.187 1.743; Si 0.452 2.594 -1.571; N 0.521 1.731 -0.054; Si 1.093 2.583 1.355; H -0.935 2.655 -2.095; H 1.324 1.962 -2.592; H 0.935 3.971 -1.292; H 1.069 1.655 2.510; H 2.478 3.072 1.136; H 0.225 3.755 1.638"}}, {"species": "GaCl2", "name": "gallium dichloride", "formula": "Cl2Ga", "spin": "doublet", "⟨S²⟩_in_ωB97M-V": 0.754, "starts_relaxed": {"by the learned potential": 8, "by DFT, until clearly higher": 3}, "in_PBE0-D3(BJ)": {"bonds_to_the_centre": [{"ligand": "Cl", "count": 2, "distances_Å": {"Ga–Cl": 2.154}, "bond_order": 1.04, "relaxed_force_constant_N_per_m": 208, "ligand's_intrinsic_charge_e": -0.29}], "angles_degrees": {"Cl–Ga–Cl": [119]}, "centre's_charge_e": {"intrinsic": 0.58, "Bader": 1.1}, "centre's_intrinsic_spin_population": 0.69, "dipole_moment_D": 1.74, "highest_filled_level_eV": -7.15, "orbital_gap_eV": 2.98, "zero_point_energy_kJ_per_mol": 5.3, "entropy_at_298_K_J_per_mol_K": 302, "strongest_harmonic_infrared_bands_[cm⁻¹,km/mol]": [[113, 4], [363, 22], [412, 102]], "atoms_Å": "Ga 0.000 0.000 0.000; Cl -2.016 -0.518 0.554; Cl 1.107 -1.304 -1.309"}}, {"species": "NSi2H6", "name": "disilylaminyl radical", "formula": "H6NSi2", "smiles": "[SiH3][N][SiH3]", "spin": "doublet", "⟨S²⟩_in_ωB97M-V": 0.754}], "run_times": ["search over shapes, conformers and spins, with the learned potential OrbMol-v2, 3 runs (3 to 12 atoms): 12 to 42 s each on 4 vCPUs (AMD EPYC).", "PBE0-D3(BJ) relaxations and vibrations, in the DFT code (12 atoms): 331 s on 8 vCPUs (AMD EPYC).", "single points in four functionals, with PBE0's charges and bond orders, in the DFT code (12 atoms): 82 s on 8 vCPUs (AMD EPYC).", "PBE0-D3(BJ) relaxations and vibrations, in the DFT code, 2 runs (3 to 9 atoms): 34 to 71 s each on 4 vCPUs (AMD EPYC).", "single points in four functionals, with PBE0's charges and bond orders, in the DFT code, 2 runs (3 to 9 atoms): 21 to 33 s each on 4 vCPUs (AMD EPYC).", "CCSD(T) in a triple-zeta basis, and MP2 in a quadruple-zeta one, in the DFT code (12 atoms): 91 s on 16 vCPUs (AMD EPYC).", "CCSD(T) in a triple-zeta basis, and MP2 in a quadruple-zeta one, in the DFT code (3 atoms): 15 s on 4 vCPUs (AMD EPYC).", "CCSD(T) in a triple-zeta basis, and MP2 in a quadruple-zeta one, in the DFT code (9 atoms): 49 s on 8 vCPUs (AMD EPYC).", "PBE0-D3(BJ) single points of the two unrelaxed fragments, in the DFT code (3 atoms): 10 s on 4 vCPUs (AMD EPYC)."]}